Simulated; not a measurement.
{"formula": "TlPd2Se3", "space_group": "P-3m1", "property": "vacancy", "of": {"defect": "Pd vacancy", "site": ["Pd", "3e", 0.5, 0, 0], "charge": 0}, "method": {"name": "r²SCAN supercell, relaxed in a fixed cell", "program": "dft", "known_error": "In 25 pure metals the vacancy's energy was 0.3 eV from the measured one on average and up to 1.1 eV off, and five vacancies other than O's in compounds with a gap were 0.2 to 1.1 eV too low; no alloy or metallic compound was checked, and of magnetic compounds only two oxides, whose O vacancies were 0.3 and 0.9 eV too high."}, "notes": ["It is in a supercell of 72 atoms that repeats every 11.9 Å.", "In the compound the chemical potential of Pd is at most its element's, and wherever it is lower, the vacancy costs less by as much.", "This functional tends to spread holes that may really be localised, with a distortion and a deep level, and no starting structure was made to localise a single one.", "Only the neutral defect was calculated, though in a crystal with a gap a charged one may cost less.", "An element's sites are numbered in the order in which the structure lists them.", "The values leave out spin–orbit coupling."], "caution": "Some of these results are doubtful; see the notes after them.", "structure": {"cell": {"a": 7.414, "c": 5.957}, "sites": [["Tl", "2d", "1/3", "2/3", 0.3551], ["Pd", "1a", 0, 0, 0], ["Pd", "3e", 0.5, 0, 0], ["Se", "6i", 0.1694, 0.8306, 0.7853]], "relaxed_in": "r²SCAN", "starting_structure": "a calculated one from the Materials Project"}, "values": {"formation_energy_with_its_atom_put_in_its_element_eV": 1.88, "the_same_with_no_atom_moved_eV": 2.45, "element_as": "fcc Pd (space group Fm-3m, ferromagnetic in r²SCAN, unlike the real metal; the moments lower that metal by about 10 meV per Pd atom)", "change_of_net_moment_muB": 0.0}, "ground_state": {"method": "r²SCAN", "program": "dft", "energy_above_hull_meV_per_atom": 0, "magnetic_order": "none"}, "notes_on_the_results": {"notes": ["Of the sites that DFT relaxed, the cheapest is Pd2.", "Relaxing moves the nearest atoms: 4 Se by 0.22 Å outwards. The distances that shorten by 0.4 Å or more, to under 3.6 Å, are 4 Se–Tl from 3.80 to 3.15 Å and 4 Se–Tl from 3.99 to 3.52 Å. Further out, 2 Tl move by 1.1 Å.", "The crystal's gap in r²SCAN is 0.22 eV, and the vacancy leaves 2.0 holes in the valence band or near it. Electrons or holes crowd the band of so small a cell, and an estimate of that, 0.23 eV, has been taken off the energy. Even so, the vacancy's energy can lie 0.5 eV from a lone one's.", "A learned potential (PET-OMat) gave DFT its first guesses. It also pushed the atoms around this vacancy to look for other minima, and the lowest that it reached in that way led DFT to a higher form. From the undistorted crystal, DFT reached the same energy. Two further starting structures for DFT, on one of the sites, had a new bond between two of the vacancy's anions. Those gave no clearly lower form. Also relaxed: Pd2 from a pushed guess, 0.14 eV higher, but 0.09 eV lower without our estimates for crowded bands (its largest move is Se's 0.48 Å and its shortest new contact is Se–Se at 2.43 Å); Pd1, 1.40 eV higher (its largest move is Tl's 0.11 Å).", "The remaining notes are on the crystal's structure and ground state.", "Without spin–orbit coupling, a narrow gap in r²SCAN of a compound of Sb, Te, Hg or Tl can be too wide as well as too narrow."]}, "run_times": {"this_property": ["The learned potential PET-OMat, relaxations of a supercell with a vacancy (71 atoms, 2 defect positions): 37 s on 16 vCPUs (Intel Xeon).", "r²SCAN relaxation in a fixed cell, 8 runs (2×2×2 k-mesh): from 28 s (71 atoms, 5 steps) to 1.8 min (71 atoms, 11 steps) on 16 vCPUs, summing to 8.1 min.", "r²SCAN single point, 18 runs (71 atoms): from 38 s to 2.1 min (both of those: 2×2×2 k-mesh, spin-polarised) on 16 vCPUs, summing to 20 min.", "r²SCAN single point, 2 runs (12 atoms): 11 s (48 k-points) and 21 s (216 k-points) on 4 vCPUs (AMD EPYC).", "Together these used 7.7 vCPU-hours.", "Its runs, timed or not, include those on the perfect crystal, but not any shared ones behind its element's energy."]}}